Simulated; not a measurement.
{"formula": "Cs3SrGe2Cl9", "space_group": "P-3m1", "property": "band gap", "method": {"name": "HSE06, without phonons or spin–orbit coupling, but for the values that name the coupling", "program": "dft", "known_error": "In our tests on 31 oxides and halides of Zn, Cd, Ga, In, Ge, Sn or Sb, HSE06's gap was nearly always narrower than the measured one, by 0.55 eV on average."}, "values": {"band_gap_eV": 3.28, "gap_type": "direct", "valence_top_at": "Γ", "conduction_bottom_at": "Γ", "least_direct_gap_eV": 3.28, "band_gap_with_spin_orbit_eV": 3.22}, "structure": {"cell": {"a": 7.594, "c": 9.314}, "sites": [["Cs", "1a", 0, 0, 0], ["Cs", "2d", "1/3", "2/3", 0.3257], ["Sr", "1b", 0, 0, 0.5], ["Ge", "2d", "1/3", "2/3", 0.8425], ["Cl", "3e", 0.5, 0, 0], ["Cl", "6i", 0.1737, 0.8263, 0.6754]], "relaxed_in": "r²SCAN+rVV10", "starting_structure": "a calculated one from the Alexandria database"}, "ground_state": {"method": "r²SCAN+rVV10", "program": "dft", "energy_above_hull_meV_per_atom": 39, "band_gap_eV": 2.76, "magnetic_order": "none"}, "notes_on_the_results": {"notes": ["The gap with spin–orbit coupling is HSE06's, less the 0.06 eV that the coupling takes from the gap in r²SCAN on this structure."]}, "run_times": {"this_property": ["HSE06 single point with band energies (15 atoms, 18 k-points, bands at 1 k-point): 22 s on 16 vCPUs (Intel Xeon).", "r²SCAN single point, 2 runs (15 atoms): 14 s (18 k-points) and 18 s (100 k-points) on 4 vCPUs (Intel Xeon).", "r²SCAN single point with band energies, 2 runs (15 atoms, 18 k-points): 16 s (bands at 3 k-points) and 23 s (bands at 24 k-points) on 4 vCPUs (Intel Xeon).", "r²SCAN+SOC single point with band energies (15 atoms, 18 k-points, with a search for the band edges over many further k-points): 6 s on 16 vCPUs (AMD EPYC).", "Together these used 12 vCPU-minutes.", "Of these, the runs added for a study of the band edges with spin–orbit coupling (methods run: r²SCAN, r²SCAN+SOC) used 6.3 vCPU-minutes.", "A calculation may also rest on runs that weren't added for it."]}}